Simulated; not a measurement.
{"material": "amorphous Si₉₁B₉ oxynitride with 55% N", "family": "silicate glasses and oxynitrides", "design": {"base": "Si", "second": "B", "second_percent": 9, "third": null, "third_percent": 0, "fourth": null, "fourth_percent": 0, "nitrogen": 55}, "nominal_atomic_percent": {"B": 3.55, "N": 33.29, "O": 27.24, "Si": 35.92}, "method": "One cell of this glass, which learned potentials quenched from the melt and DFT then relaxed. One cell's values scatter about the glass's. Springs kept the hot anions from pairing. So fast a quench leaves more disorder than a real glass has, and the composition may really crystallise or unmix. VASP then calculated the cells in r²SCAN+rVV10 at one k-point, without spin. A cell counts as relaxed if no force is over 0.15 eV/Å. A learned potential proposes how the ions follow a strain or a field, and directions in which it slides are pinned. That can leave one cell's modulus a fifth too high. The moduli are Voigt's averages, an upper bound. Neighbours are counted within 1.32 times the cation's usual distance to its three nearest anions, and their means are over the cations. The mean bond length averages each kind of bond's median. The formation energy is from the elements' crystals and molecules, whose runs had their own cutoff and k-meshes, with no correction. The electrons' responses are plain r²SCAN's. The spectrum is of independent electrons on a finer mesh, with the empty bands raised by HSE06's shift. Tauc's line is fitted where α is 30,000 to 200,000 per cm, and no gap is given where it ends well below the cells' lowest transitions. The index is at 633 nm, from ε∞ in a finite field, with that spectrum's dispersion.", "check_against_measurements": {"summary": "Against measurements on dense films and bulk glasses of oxides and oxynitrides, this method's mean error, and its root-mean-square error in a change, were: density 1% low and 5% (45 cases); Young's modulus 18% low and 21% (29 cases); index 1% high and 3% (34 cases); dielectric constant κ 3% low and 37% (76 cases); Tauc gap 13% low and 23% (31 cases, and 1 with no value). Over amorphous materials of all sorts, they were 1% high and 2% for 50 bond lengths, and 1% high and 13% for 53 coordination numbers. No formation energy or thermal conductivity was compared.", "properties": {"density": {"bar": "met", "least_change_taken_as_resolved": "12%"}, "Young's modulus": {"bar": "missed, with an error in a change of 21% (23% among films), against a bar of 11% and 64% for predicting no change", "least_change_taken_as_resolved": "26%"}, "refractive index": {"bar": "missed, with an error in a change of 4.1% among films, against a bar of 3.5% and 19% for predicting no change", "least_change_taken_as_resolved": "7%"}, "dielectric constant κ": {"bar": "missed, with an error in a change of 37% (45% among films), against a bar of 15% and 90% for predicting no change", "least_change_taken_as_resolved": "57%"}, "Tauc gap": {"bar": "missed, with an error in a change of 23%, against a bar of 9% and 39% for predicting no change", "least_change_taken_as_resolved": "26%"}, "mean bond length": {"bar": "missed, with an error in a change of 2.7% among films, against a bar of 2% and 22% for predicting no change", "least_change_taken_as_resolved": "4%"}, "mean coordination number": {"bar": "missed, with an error in a change of 13% (15% among films), against a bar of 10% and 69% for predicting no change", "least_change_taken_as_resolved": "17%"}}}, "caution": "Some of these results are doubtful; see the notes after them.", "atoms_in_the_cell": {"B": 3, "N": 33, "O": 27, "Si": 36}, "density_g_per_cm3": 2.803, "youngs_modulus_gpa": 184.7, "mean_coordination": 3.897, "mean_bond_length_angstrom": 1.68, "formation_energy_ev_per_atom": -1.791, "static_dielectric_constant": 6.85, "refractive_index": 1.817, "tauc_gap_ev": 4.606, "bulk_modulus_gpa": 120.239, "shear_modulus_gpa": 74.237, "electronic_dielectric_constant": 3.229, "hse06_gap_between_levels_at_gamma_ev": 4.26, "failures": [], "structure_from_the_learned_potential": {"cubic_cell_side_angstrom": 10.484, "positions_angstrom": {"B": [[6.377, 6.599, 4.528], [4.931, 7.166, 6.421], [1.506, 8.896, 0.697]], "N": [[6.73, 7.356, 3.318], [1.825, 10.345, 0.894], [6.803, 2.582, 4.62], [3.743, 6.205, 6.177], [6.718, 9.702, 1.536], [4.48, 1.253, 3.137], [1.969, 1.669, 9.143], [7.409, 1.488, 7.229], [6.214, 7.195, 5.867], [4.827, 6.283, 1.549], [1.905, 7.627, 1.279], [2.945, 9.458, 9.006], [2.541, 3.408, 2.932], [10.097, 6.209, 10.11], [4.242, 3.007, 5.381], [7.162, 6.317, 0.362], [10.238, 5.339, 7.392], [0.628, 2.444, 0.975], [9.467, 0.199, 0.749], [7.714, 4.847, 2.635], [7.39, 6.881, 8.479], [0.869, 7.177, 5.414], [5.254, 0.178, 8.193], [9.51, 2.65, 8.817], [1.247, 4.074, 9.271], [4.895, 5.662, 8.859], [4.482, 0.452, 0.153], [3.394, 4.146, 7.612], [7.23, 1.153, 10.012], [2.02, 6.686, 8.609], [0.606, 8.761, 10.016], [5.315, 8.361, 9.922], [7.504, 10.096, 4.191]], "O": [[1.222, 2.086, 4.766], [8.972, 7.597, 6.458], [4.548, 8.002, 7.453], [3.126, 6.862, 3.59], [2.708, 8.704, 5.484], [1.558, 5.072, 1.159], [10.447, 4.057, 3.469], [9.281, 10.457, 8.595], [0.393, 0.418, 2.977], [3.415, 2.899, 0.815], [1.993, 4.635, 5.202], [9.206, 1.577, 4.605], [5.367, 3.643, 2.473], [8.537, 8.46, 10.194], [9.119, 5.734, 4.788], [6.009, 5.272, 4.485], [4.165, 8.824, 1.957], [5.196, 2.763, 9.207], [10.008, 6.371, 2.308], [0.349, 10.105, 5.366], [0.812, 8.871, 7.472], [6.281, 3.969, 7.123], [7.157, 9.314, 7.069], [8.762, 3.535, 6.324], [7.801, 1.624, 2.296], [5.377, 0.476, 5.625], [0.938, 2.934, 6.998]], "Si": [[9.63, 9.588, 9.928], [2.104, 3.067, 8.146], [1.386, 3.545, 4.105], [4.034, 2.668, 2.394], [1.98, 3.526, 1.358], [4.926, 1.699, 4.644], [3.42, 5.944, 8.007], [2.55, 7.102, 5.054], [1.115, 8.832, 5.906], [6.519, 4.012, 3.522], [8.371, 1.33, 8.673], [0.618, 5.622, 8.853], [0.483, 2.608, 9.782], [6.014, 6.797, 9.636], [5.152, 9.441, 0.829], [6.924, 9.051, 3.111], [5.566, 1.202, 9.536], [2.789, 0.388, 10.047], [0.175, 0.923, 4.467], [9.29, 5.223, 3.248], [9.956, 6.387, 6.01], [7.274, 2.924, 6.317], [0.631, 6.382, 1.106], [5.132, 4.045, 8.264], [7.463, 7.738, 7.0], [7.788, 0.556, 1.061], [0.465, 0.772, 1.436], [7.803, 1.223, 3.889], [8.471, 6.87, 9.887], [3.498, 4.345, 5.802], [1.652, 8.412, 8.748], [9.969, 3.616, 7.382], [4.563, 9.17, 8.623], [3.575, 7.276, 2.044], [6.468, 6.178, 1.909], [6.329, 0.188, 6.887]]}}, "structure_relaxed_by_dft": {"cubic_cell_side_angstrom": 10.471, "positions_angstrom": {"B": [[6.376, 6.588, 4.532], [4.924, 7.137, 6.417], [1.514, 8.9, 0.705]], "N": [[6.728, 7.348, 3.322], [1.82, 10.35, 0.895], [6.785, 2.58, 4.615], [3.745, 6.182, 6.156], [6.721, 9.699, 1.547], [4.478, 1.258, 3.109], [1.976, 1.672, 9.121], [7.387, 1.484, 7.212], [6.206, 7.172, 5.87], [4.843, 6.3, 1.496], [1.92, 7.626, 1.277], [2.94, 9.438, 9.012], [2.539, 3.422, 2.912], [10.088, 6.215, 10.089], [4.201, 2.975, 5.391], [7.188, 6.312, 0.386], [10.234, 5.337, 7.37], [0.624, 2.45, 0.973], [9.457, 0.214, 0.729], [7.707, 4.835, 2.643], [7.363, 6.861, 8.485], [0.873, 7.165, 5.396], [5.23, 0.171, 8.171], [9.485, 2.652, 8.795], [1.232, 4.068, 9.248], [4.893, 5.641, 8.888], [4.481, 0.44, 0.148], [3.396, 4.148, 7.612], [7.22, 1.142, 9.992], [2.024, 6.678, 8.603], [0.611, 8.752, 10.019], [5.312, 8.357, 9.929], [7.478, 10.087, 4.213]], "O": [[1.238, 2.069, 4.736], [8.96, 7.593, 6.456], [4.513, 7.932, 7.482], [3.149, 6.829, 3.581], [2.724, 8.683, 5.476], [1.562, 5.079, 1.131], [10.439, 4.05, 3.46], [9.279, 10.45, 8.565], [0.33, 0.403, 2.967], [3.414, 2.905, 0.795], [1.988, 4.635, 5.194], [9.193, 1.575, 4.624], [5.361, 3.653, 2.458], [8.528, 8.462, 10.164], [9.101, 5.735, 4.774], [5.987, 5.26, 4.474], [4.178, 8.82, 1.988], [5.2, 2.75, 9.184], [10.0, 6.371, 2.303], [0.364, 10.094, 5.367], [0.812, 8.843, 7.461], [6.268, 3.977, 7.119], [7.123, 9.29, 7.078], [8.74, 3.542, 6.31], [7.807, 1.623, 2.301], [5.355, 0.467, 5.604], [0.935, 2.937, 6.971]], "Si": [[9.628, 9.586, 9.902], [2.098, 3.069, 8.128], [1.392, 3.539, 4.094], [4.028, 2.676, 2.374], [1.976, 3.534, 1.337], [4.888, 1.687, 4.631], [3.444, 5.971, 8.011], [2.556, 7.074, 5.041], [1.127, 8.815, 5.895], [6.511, 3.999, 3.523], [8.356, 1.33, 8.652], [0.62, 5.621, 8.835], [0.47, 2.6, 9.765], [5.991, 6.778, 9.692], [5.154, 9.435, 0.843], [6.923, 9.043, 3.12], [5.556, 1.188, 9.515], [2.789, 0.397, 10.033], [0.173, 0.918, 4.462], [9.284, 5.214, 3.238], [9.942, 6.382, 5.996], [7.251, 2.926, 6.311], [0.636, 6.396, 1.096], [5.121, 4.045, 8.267], [7.45, 7.718, 7.009], [7.782, 0.561, 1.056], [0.461, 0.78, 1.434], [7.793, 1.223, 3.896], [8.462, 6.867, 9.866], [3.488, 4.33, 5.809], [1.648, 8.398, 8.744], [9.95, 3.615, 7.366], [4.556, 9.147, 8.624], [3.579, 7.27, 2.036], [6.477, 6.176, 1.919], [6.307, 0.183, 6.87]]}}, "notes_on_the_results": {"known_limit": "Over the 6 cells of amorphous Si₉₁B₉ oxynitride with 55% N, 2 of the 21 B atoms have only two neighbours. The learned potential's fast quench often leaves such atoms, so boron's coordination here, and the properties that depend on it, needn't be a real glass's."}, "run_times": ["melt and quench on the learned potential PET-MAD-S 1.6 (with VASP's single points, to correct its pressure), 6 runs (99 to 104 atoms): 5,808 to 7,822 s each on 4 vCPUs (AMD EPYC).", "r²SCAN+rVV10 relaxation in VASP, 6 runs (99 to 104 atoms): 171 to 555 s each on 16 vCPUs (AMD EPYC, Intel Xeon).", "r²SCAN response to a field in VASP, 4 runs (99 to 104 atoms): 527 to 1,123 s each on 16 vCPUs (AMD EPYC, Intel Xeon).", "r²SCAN+rVV10 force constants in VASP, 4 runs (99 to 104 atoms): 421 to 791 s each on 16 vCPUs (AMD EPYC, Intel Xeon).", "r²SCAN+rVV10 elastic constants in VASP, 6 runs (99 to 104 atoms): 605 to 997 s each on 16 vCPUs (AMD EPYC, Intel Xeon).", "HSE06 levels in VASP, 4 runs (99 to 104 atoms): 70 to 136 s each on 16 vCPUs (AMD EPYC, Intel Xeon).", "r²SCAN optical spectrum in VASP, 4 runs (99 to 104 atoms): 287 to 577 s each on 16 vCPUs (AMD EPYC, Intel Xeon).", "r²SCAN response to a field in VASP (again, by damped steps, as the Born charges had missed their sum rule), 2 runs (99 to 104 atoms): 835 to 1,948 s each on 16 vCPUs (AMD EPYC, Intel Xeon)."]}